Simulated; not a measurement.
{"formula": "SrLaAsSe", "space_group": "R3m", "property": "point defect", "of": {"defect": "interstitial H"}, "method": {"name": "r²SCAN+rVV10 supercell at one k-point, searched from several starting structures in PBEsol, corrected for its size, and set against HSE06's band edges", "program": "VASP 6.6.1, with our DFT code for the band edges and the permittivity, and pydefect 0.10.1 for the correction", "known_error": "Hydrogen's levels were 0.07 eV from measured ones on average in eight semiconductors; formation energies were 0.5 eV off for Schottky and Frenkel pairs, nearly all in halides, and a like calculation of neutral oxygen vacancies was 0.8 eV off."}, "notes": ["Charges from +1 to −1 were calculated, in a supercell of 48 atoms whose images lie 11.7 Å apart. There, at one mean-value k-point, away from Γ, VASP relaxed twelve defect structures with PBEsol, and then, with r²SCAN+rVV10, the best at each charge that the defect held. A relaxation stops, often at its first step in the second functional, once it is predicted to gain under 4 meV more in the first or 8 meV in the second, and that gain is counted. One that runs out of steps may have up to 50 meV left. The size correction (after Kumagai and Oba) uses a static permittivity of 14.8 to 19.6 by axis.", "H₂ is taken as no richer than at 1000 K and 1 bar, and all else is at 0 K.", "Only its likeliest places were calculated, so a lower one may have been missed. Only the nearest neighbours are listed, so longer bonds may be left out.", "The remaining notes are on the crystal's structure and ground state.", "The gap in r²SCAN+rVV10 is typically 20 to 30% too narrow, by our tests."], "caution": "Some of these results are doubtful; see the notes after them.", "values": {"host_band_gap_eV": 1.36, "stable_charges": [1, -1], "transition_levels": [{"charges": "+1/-1", "above_valence_band_eV": 1.12, "below_conduction_band_eV": 0.25}], "formation_energy_with_fermi_level_at_valence_band_top_eV": {"+1": 0.26, "-1": 2.49}, "formation_energy_with_fermi_level_in_mid_gap_eV": 0.94, "growth_for_these_energies": {"favours_the_defect": "most", "chemical_potentials_from_elements_at_0_K_eV": {"H": -0.71}, "in_equilibrium_with": ["H₂ gas at 1000 K and 1 bar"]}}, "structure": {"cell": {"a": 4.402, "c": 21.583}, "sites": [["Sr", "3a", 0, 0, 0], ["La", "3a", 0, 0, 0.4933], ["As", "3a", 0, 0, 0.753], ["Se", "3a", 0, 0, 0.2456]], "relaxed_in": "r²SCAN+rVV10", "starting_structure": "a calculated one from the Alexandria database"}, "ground_state": {"method": "r²SCAN+rVV10", "program": "our DFT code", "energy_above_hull_meV_per_atom": 65, "magnetic_order": "none"}, "notes_on_the_results": {"notes": ["Aligned by the mean electrostatic potential, HSE06's valence-band top lies 0.18 eV below r²SCAN+rVV10's, and its conduction-band bottom 0.08 eV above r²SCAN+rVV10's, whose gap is 1.10 eV with the supercell's settings. Unless it is said below, a deep level stays put while those edges move, so its depth changes by that edge's shift.", "The level (+1/−1) takes more than one electron at once (negative U), and there the charge 0 lies 0.23 eV higher by a hydrogen-like estimate.", "At a charge of +1, it has 1 As at 1.57 Å. At a charge of −1, it has 3 La at 2.48 Å, 1 As at 2.72 Å, 1 Sr at 2.76 Å and 3 Se at 2.90 Å.", "Much of the conduction-band bottom lies on La, whose 4f levels r²SCAN+rVV10 misplaces, so the defect's levels are less sure than usual."]}, "run_times": {"this_property": ["Our DFT code, r²SCAN single point, 2 runs (4 atoms): 5 s (108 k-points) and 9 s (338 k-points) on 4 vCPUs (AMD EPYC).", "Our DFT code, r²SCAN single point with band energies, 3 runs (4 atoms): from 5 s (108 k-points, bands at 8 k-points) to 11 s (108 k-points, bands at 69 k-points) on 4 vCPUs (AMD EPYC), summing to 24 s.", "Our DFT code, HSE06 single point (4 atoms, 108 k-points): 16 s on 16 vCPUs (AMD EPYC).", "Our DFT code, r²SCAN DFPT Γ-point phonons, permittivity and Born charges with their ground state (4 atoms, 196 k-points, further k-points of its own for the field's response): 23 s on 16 vCPUs (AMD EPYC).", "pydefect, finite-size charge corrections, 12 runs: 2 to 3 s each on 4 vCPUs, summing to 33 s.", "Its runs, timed or not, include those on the perfect crystal, and any on an element, but not those behind its hull of competing phases."]}}